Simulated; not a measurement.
{"formula": "C6H6CaCl2N2O", "space_group": "Pc", "property": "Seebeck coefficient against doping and temperature", "of": {"carriers": "electrons"}, "method": {"name": "Boltzmann equation at a constant relaxation time, on r²SCAN's bands with spin–orbit coupling and without rVV10", "program": "The DFT code and BoltzTraP2 26.3.1", "known_error": "In our only tests with gaps over 1 eV in r²SCAN, on three oxides and TiCoSb, whose gaps reach 2.2 eV, it fell short of all 14 measured coefficients, typically by a third. Our checks add no k-points between the lines that a note describes, so a value can occasionally be off by several times what they show, above all where many bands cross near an edge, as in a supercell."}, "notes": ["Each mass is that of one parabolic band with as many electrons and the same conductivity or Seebeck coefficient.", "While one sign of carrier conducts, the coefficient depends on how the relaxation time changes with energy, and not on its length. The second set of values has scattering in proportion to the density of states, which in doped crystals missed measurements by more, nearly always falling short, and sometimes had the wrong sign.", "The highest power factor is sought among the dopings of 10¹⁷ to 10²¹ per cm³ that give the coefficient the carriers' own sign, and leave the Fermi level within 0.5 eV of the gap.", "Doping only moves the Fermi level in the static crystal's bands, which is crude at 10²¹ per cm³. Phonon drag and polarons are left out, and whether the crystal can be so doped or so heated isn't calculated.", "The remaining notes are on the crystal's structure and ground state.", "The gap in r²SCAN+rVV10 is typically 20 to 30% too narrow, by our tests."], "caution": "Some of these results are doubtful; see the notes after them.", "structure": {"cell": {"a": 3.883, "b": 8.152, "c": 14.905, "beta": 98.07}, "sites": [["Ca", "2a", 0.004, 0.073, -0.0036], ["C", "2a", -0.0424, 0.4516, 0.3148], ["C", "2a", 0.0192, 0.2203, 0.7849], ["C", "2a", 0.0512, 0.4973, 0.7328], ["C", "2a", 0.0762, 0.3296, 0.7166], ["C", "2a", 0.152, 0.2593, 0.6295], ["C", "2a", 0.9078, 0.4307, 0.8789], ["O", "2a", 0.0848, 0.1125, 0.6121], ["N", "2a", 0.2874, 0.3566, 0.5717], ["N", "2a", 0.9439, 0.2692, 0.8654], ["H", "2a", 0.0411, 0.0894, 0.7742], ["H", "2a", 0.0942, 0.4123, 0.1823], ["H", "2a", 0.3587, 0.4747, 0.5855], ["H", "2a", 0.3495, 0.304, 0.5141], ["H", "2a", 0.8371, 0.4655, 0.9442], ["H", "2a", 0.9245, 0.3229, 0.3291], ["Cl", "2a", 0.4656, 0.1037, 0.4114], ["Cl", "2a", 0.5446, 0.2603, 0.0727]], "relaxed_in": "r²SCAN+rVV10", "starting_structure": "a measured one from the Crystallography Open Database"}, "values": {"net_doping_per_cm3": [1e+18, 1e+19, 1e+20, 1e+21], "seebeck_coefficient_microvolt_per_K": {"300 K": [-627, -429, -235, -64], "600 K": [-697, -498, -301, -110], "900 K": [-728, -530, -332, -133]}, "seebeck_coefficient_with_scattering_by_density_of_states_microvolt_per_K": {"300 K": [-577, -380, -190, -36], "600 K": [-657, -459, -262, -74], "900 K": [-696, -497, -299, -102]}, "seebeck_coefficient_by_axis_microvolt_per_K": {"best conducting": {"300 K": [-630, -432, -237, null], "600 K": [-698, -499, -302, null], "900 K": [null, null, null, null]}, "second": {"300 K": [-638, -440, -246, -73], "600 K": [-705, -506, -309, -112], "900 K": [-731, -533, -334, -132]}, "third": {"300 K": [-568, -370, -172, 6], "600 K": [-635, -437, -239, -55], "900 K": [-680, -482, -284, -93]}}, "conductivity_over_relaxation_time_1e18_per_ohm_m_s": {"300 K": [0.0091, 0.091, 0.88, 6.4], "600 K": [0.0066, 0.066, 0.64, 5.0], "900 K": [0.0049, 0.049, 0.48, 3.9]}, "conductivity_over_relaxation_time_by_axis_1e18_per_ohm_m_s": {"best conducting": {"300 K": [0.017, 0.17, 1.6, null], "600 K": [0.012, 0.12, 1.2, null], "900 K": [null, null, null, null]}, "second": {"300 K": [0.0083, 0.083, 0.81, 6.8], "600 K": [0.0066, 0.065, 0.64, 5.3], "900 K": [0.005, 0.049, 0.49, 4.0]}, "third": {"300 K": [0.0023, 0.023, 0.2, 0.54], "600 K": [0.001, 0.01, 0.092, 0.44], "900 K": [0.00057, 0.0057, 0.054, 0.34]}}, "fermi_level_above_the_conduction_band_bottom_eV": {"300 K": [-0.13, -0.07, 0.0, 0.1], "600 K": [-0.31, -0.19, -0.07, 0.08], "900 K": [-0.52, -0.34, -0.16, 0.04]}, "conductivity_mass_in_electron_masses": {"300 K": [3.1, 3.1, 3.2, 4.4], "600 K": [4.3, 4.3, 4.4, 5.6], "900 K": [5.8, 5.8, 5.9, 7.3]}, "seebeck_mass_in_electron_masses": {"300 K": [2.8, 2.8, 2.8, 2.2], "600 K": [2.4, 2.4, 2.4, 2.0], "900 K": [2.1, 2.1, 2.0, 1.7]}, "highest_power_factor_over_relaxation_time_1e10_W_per_m_K2_s": {"300 K": 5.5, "600 K": 8.0, "900 K": 8.1}, "doping_at_that_power_factor_per_cm3": {"300 K": 2e+20, "600 K": 4e+20, "900 K": 5e+20}, "seebeck_coefficient_at_that_power_factor_microvolt_per_K": {"300 K": -171, "600 K": -184, "900 K": -196}, "gap_of_these_bands_eV": 3.95}, "ground_state": {"method": "r²SCAN+rVV10", "program": "dft", "energy_above_hull_meV_per_atom": 167, "magnetic_order": "none"}, "notes_on_the_results": {"notes": ["The bands have a gap of 3.95 eV, against a gap of 3.95 eV without spin–orbit coupling.", "The sums count the calculated bands' states within 1.2 eV of the band edges, with BoltzTraP2's limit on the Fermi function's argument (fd._FD_XMAX) set to 60. For the second set, our script finds the mean squared velocity at each energy in bins of 0.005 meV, on up to eight randomly shifted k-meshes.", "BoltzTraP2 interpolated the bands from 472 k-points that symmetry leaves distinct, and misses further points near the edges by about 1 meV. The crystal's lattice planes lie up to 14.8 Å apart, so each k-point near a band edge was put on a line of 16 across the zone, at right angles to those planes. As a check, the sums were repeated with lines of half as many, and with a Fourier series that is smoother from one line to the next, each time with other random shifts. That changes the given tables of Seebeck coefficients and conductivities by 5% or less, with a coefficient's size taken as at least 86 μV/K and at most 500. Any that it changes by over 5%, or doesn't give, is null, as is an axis's coefficient wherever its conductivity is. So is any mass or power factor that rests on one, or itself changes by over 10%, or whose best doping isn't settled.", "The values without an axis are for grains of all orientations side by side. In so low a symmetry the axes are the conductivity's principal ones, which are found anew at each doping and temperature. It can conduct under 5% as well along the third as it does at best, so the coefficient there is of little use."]}, "run_times": {"this_property": ["r²SCAN single point (36 atoms, 20 k-points): 21 s on 4 vCPUs (AMD EPYC).", "r²SCAN single point (36 atoms, 84 k-points): 21 s on 16 vCPUs (AMD EPYC).", "r²SCAN single point with band energies, 2 runs (36 atoms, 20 k-points): 19 s (bands at 34 k-points) and 37 s (bands at 82 k-points) on 16 vCPUs (AMD EPYC).", "r²SCAN+SOC single point with band energies, 2 runs (36 atoms, 20 k-points): 87 s (bands at 30 k-points) and 95 s (bands at 89 k-points) on 16 vCPUs.", "r²SCAN+SOC single point with band energies, 2 runs (36 atoms, 20 k-points): 8.8 min (bands at 200 k-points) and 12 min (bands at 199 k-points) on 16 vCPUs (Intel Xeon).", "BoltzTraP2, band interpolation and Boltzmann transport, 3 runs (36 atoms, 48 bands): from 44 s (240 irreducible k-points) to 86 s (472 irreducible k-points) on 4 vCPUs (AMD EPYC), summing to 3.5 min.", "Together these used 7.0 vCPU-hours."]}}